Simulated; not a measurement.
{"subject": "InP with Si on 6.25% of the In sites (1.2×10²¹ cm⁻³)", "series": ["Dopants on 6.25% of the In sites of InP (1.2×10²¹ cm⁻³)", "Si on In in InP"], "host": {"name": "InP", "space_group": "F-43m", "conventional_vectors_ang": {"a": [5.886, 0.0, 0.0], "b": [0.0, 5.886, 0.0], "c": [0.0, 0.0, 5.886]}, "about": "Its lattice was relaxed beforehand in our DFT code, with r²SCAN+rVV10.", "conduction_edge_at": "Γ", "valence_edge_at": "Γ"}, "cell": {"about": "One neutral dopant in a periodic cell with the undoped lattice, so the dopants form an ordered array, all of them substitutional, with no pairs, clusters or compensating defects. It doesn't show whether so much can be dissolved, or how much of it would be active in a real sample. In particular, one neutral dopant can't form a negative DX centre by taking another's electron.", "formula": "In15P16Si", "nearest_dopants_apart_ang": 10.2, "vectors_ang": [[-5.886, 5.886, 5.886], [5.886, -5.886, 5.886], [5.886, 5.886, -5.886]]}, "structure": {"method": "r²SCAN in VASP 6.6.1 (our patched build), on a k-mesh of 3×3×3, through Γ, with our own optimiser. PBEsol first relaxed 6 starts with no symmetry in a cell of 64 atoms: the dopant on its site, with its neighbours moved out or in, with a bond broken in either of two ways, and shaken. r²SCAN then relaxed the lowest few there, each with the symmetry that it nearly had, and the best once more with no symmetry and a bond stretched. The lowest, and up to three others that might be lower at this concentration, were then relaxed in this cell. A form with less symmetry is taken only if it's lower by about 0.03 eV. In r²SCAN, a dopant whose valence differs from the replaced atom's began with a moment, and unless one is given lost it, or was lower without it. A hybrid's own relaxation, which wasn't run, might trap a carrier that this leaves free.", "site": "In site, beside 4 P", "point_group": "-43m", "keeps_the_site's_symmetry": true, "dopant's_move_ang": 0.0, "bonds_ang": ["P 2.311", "P 2.311", "P 2.311", "P 2.311"], "the_replaced_atom's_bonds_ang": ["P 2.549", "P 2.549", "P 2.549", "P 2.549"], "atoms_near_the_dopant_ang": ["Si 0.000 0.000 0.000", "P 1.334 -1.334 -1.334", "P -1.334 1.334 -1.334", "P -1.334 -1.334 1.334", "P 1.334 1.334 1.334", "In 0.027 -2.907 2.907", "In 0.027 2.907 -2.907", "In -2.907 0.027 2.907", "In 2.907 2.907 -0.027", "In 2.907 -0.027 2.907", "In -2.907 2.907 0.027", "In -0.027 2.907 2.907", "In -0.027 -2.907 -2.907", "In 2.907 0.027 -2.907", "In 2.907 -2.907 0.027", "In -2.907 -0.027 -2.907", "In -2.907 -2.907 -0.027"]}, "lattice_strain": {"method": "r²SCAN in VASP 6.6.1 (our patched build): the doped cell's stress, less the undoped cell's and corrected for the plane waves' cutoff and the forces left on its atoms, over the host's stiffness. This is the strain that would free the cell, to first order, averaged over the dopant's orientations. It includes the free carriers' own effect. The bands below are at the undoped lattice, and the gap's further change is the undoped host's under this strain, in r²SCAN.", "known_error": "Against measured lattices, for 17 dopants in Si, Ge, diamond, GaAs, GaSb and two oxides, the median error in the strain over the dopants' density was 0.25 Å³, or 9%, with every sign right, which passed our check. In those oxides, Nb's in SrTiO₃ was 1% too large, and Sn's in In₂O₃ 37% too small. It has no layered host. ", "mean_linear_strain_percent": -0.365, "linear_strain_over_the_dopants'_density_ang3": -2.98, "gap's_further_change_eV": 0.064}, "bands": {"method": "Each method is a self-consistent run in VASP 6.6.1 (our patched build) on the structure above, with a Gaussian smearing of 0.08 eV and no spin–orbit coupling. Our own script unfolds its orbitals by projecting them on the host's Bloch states. A doped cell's band edge is where most of the weight of the host's edge state has gone, so the dopant's own states may lie in the gap beyond it. Where the dopant splits degenerate states, an edge or valley is the mean of those that fold onto one k-point of the cell. Changes are from the same cell with no dopant, and an edge's own shift is against the mean potential at the cores of the host's atoms beyond the dopant's neighbours. A share on an atom is that of the weight within all the atoms' spheres. Carriers count as free where over half of their orbital (or 35%, if that gives a whole number of them) lies on the host's few states nearest the edge, or nearly all on its nearest dozen, and the edge itself holds some. Two filled orbitals that share one such state evenly count as one. The plane waves reach 330 eV, with the PAW files In_d_GW, P_GW and Si_GW. The undoped host's Fermi surface for that many carriers comes from fine k-meshes of its primitive cell, in the same method, at 0 K, and gives the rigid bands' values. The unfolded band's shift and slope at 4 pairs of k-points then give the values with the dopant, and those with the same carriers in a uniform background in its place. Those points lie away from the array's Bragg planes, on HSE06's surface for the nearest of 0.5, 1, 2 or 3 carriers in the cell. An ordered array also slows an orbital just by mixing in the host's states that it folds nearby, as a random alloy wouldn't. So the slope is divided by that which the same mixture of up to 14 of the nearest would have in the rigid bands. The Fermi level and the edges keep the array's repulsion between those states, except among nearly level ones, whose mean is taken. The optical mass is ne²/ε₀ωp², with ωp unscreened, so a measured plasma edge lies lower by about √ε∞. It has no enhancement by phonons. None of these functionals has the carriers' dynamical screening, which narrows a real doped crystal's gap, and only the hybrid has part of their exchange. The absorption edge is the lowest vertical transition that the carriers don't block, whether or not it's allowed, with no excitons or band tails. The band that holds no carriers is taken to shift as its edge does. The array folds host states near the conduction edge onto each other, and the dopant's self-consistent potential mixes them. The scattering potential is the root-mean-square matrix element between those that first become nearly level, about 0.81 eV from the edge and 1.07 Å⁻¹ apart, times the cell's volume. Where a second band is nearly level at the same wavevector, the mean includes the element with it too, which may be zero by symmetry. In the Born approximation the rate of scattering between them goes as its square. It isn't a mobility, and says nothing of scattering between other states. It's left out where the dopant mixes them strongly with further levels.", "known_error": "The masses missed our check against measured plasma energies: for 10 pairs of host and dopant, HSE06's median error was 32%, and the meta-GGAs' 19 to 34%. In HSE06, Mo in In₂O₃ got no mass, and counts as a miss. P in Ge was within 1%, Sn in In₂O₃ about 10% too light, C in GaAs 45% too heavy, and Nb in SrTiO₃ 65% too light. Two labs' masses for Al in ZnO themselves differ by a factor of 1.8. The rise of the absorption edge, or of the Fermi level over the valence edge, missed our check: for 10 donors in oxides and GaN, HSE06's was always above the measured one, by a median of 0.24 eV, or 82%, and the meta-GGAs' by 0.23 to 0.29 eV. It had the right order in 39 of the 41 pairs of one lab's samples that differ by over 0.05 eV. The gap's narrowing by carriers missed our check: for Si in β-Ga₂O₃ and Zn in GaAs, HSE06 gave only about 12% of that inferred from measurements, and the meta-GGAs about 5%. In our tests on F in ZnO and Al in Si, a cutoff of 620 eV with finer grids moved the meta-GGAs' change of gap, Fermi level and mass by at most 1%. For Al in 54 atoms of Si, a finer k-mesh moved HSE06's by 3%, 1% and under 1%. The array's shape matters. For 147 dopants in two shapes of cell, scaled to one concentration, r²SCAN's change of gap differed by a median of 0.012 eV (28% of it), and for one in ten by over 0.04 eV, or more than its own size. Between two shapes of cell, for 120 donors and acceptors in r²SCAN, the dopant's effect on the Fermi level differed by a median of 0.006 eV (2% of its depth), and for one in ten by over 0.04 eV (9%). Its effect on the mass differed by under 4% of the mass for nine in ten. ", "HSE06, a screened hybrid": {"k_mesh": "2×2×2, shifted off Γ", "spin": "It was run without spin.", "outcome": "Each dopant gives 1 free electron to the host's conduction band, or 1.2×10²¹ cm⁻³.", "undoped_gap_eV": 1.389, "gap_change_eV": -0.121, "conduction_edge": {"shift_eV": -0.23, "weight_kept_percent": 94, "on_the_dopant_percent": 3.7}, "valence_edge": {"shift_eV": -0.11, "weight_kept_percent": 93, "on_the_dopant_percent": 0.6}, "free_electrons": {"with_the_dopant": {"fermi_level_above_the_conduction_edge_eV": 1.023, "fermi_level_above_the_valence_edge_eV": 2.291, "absorption_edge's_rise_eV": 0.998, "optical_mass_in_electron_masses": 0.303, "unscreened_plasma_energy_eV": 2.36}, "undoped_in_a_uniform_background": {"gap_change_eV": -0.054, "fermi_level_above_the_conduction_edge_eV": 1.104, "absorption_edge's_rise_eV": 1.145, "optical_mass_in_electron_masses": 0.289, "unscreened_plasma_energy_eV": 2.42}, "undoped_with_rigid_bands": {"fermi_level_above_the_conduction_edge_eV": 1.088, "absorption_edge's_rise_eV": 1.184, "optical_mass_in_electron_masses": 0.292, "unscreened_plasma_energy_eV": 2.41, "states_at_the_fermi_level_per_eV_cm3": 7.3e+21}}, "band_at_the_fermi_surface": {"slope_over_the_undoped_band's": 0.96, "at_each_pair_of_k_points": [0.83, 0.99, 0.99, 0.97], "with_only_the_seven_nearest_put_down_to_the_array": 0.94, "with_the_array's_own_slowing": 0.86, "weight_kept_percent": 74, "on_the_dopant_percent": 7.9, "mostly_in_its_shell": "s", "on_the_replaced_atom_when_undoped_percent": 3.5}, "scattering_potential_for_electrons_eV_ang3": 54.0}, "r²SCAN, a meta-GGA": {"k_mesh": "6×6×6, shifted off Γ", "spin": "It was run without spin.", "outcome": "Each dopant gives 1 free electron to the host's conduction band, or 1.2×10²¹ cm⁻³.", "gap_change_eV": -0.087, "conduction_edge": {"shift_eV": -0.205, "weight_kept_percent": 94, "on_the_dopant_percent": 3.6}, "valence_edge": {"shift_eV": -0.118, "weight_kept_percent": 93, "on_the_dopant_percent": 0.6}, "free_electrons": {"with_the_dopant": {"fermi_level_above_the_conduction_edge_eV": 0.95, "fermi_level_above_the_valence_edge_eV": 1.939, "absorption_edge's_rise_eV": 0.949, "optical_mass_in_electron_masses": 0.315, "unscreened_plasma_energy_eV": 2.32}, "undoped_in_a_uniform_background": {"gap_change_eV": -0.018, "fermi_level_above_the_conduction_edge_eV": 1.031, "absorption_edge's_rise_eV": 1.099, "optical_mass_in_electron_masses": 0.298, "unscreened_plasma_energy_eV": 2.38}, "undoped_with_rigid_bands": {"fermi_level_above_the_conduction_edge_eV": 1.031, "absorption_edge's_rise_eV": 1.117, "optical_mass_in_electron_masses": 0.299, "unscreened_plasma_energy_eV": 2.38, "states_at_the_fermi_level_per_eV_cm3": 7.6e+21}, "rigid_bands'_change_with_spin_orbit_coupling": {"fermi_level's_depth_eV": -0.002, "optical_mass_percent": 0}}, "band_at_the_fermi_surface": {"slope_over_the_undoped_band's": 0.95, "at_each_pair_of_k_points": [0.79, 0.98, 0.98, 0.96], "with_only_the_seven_nearest_put_down_to_the_array": 0.92, "with_the_array's_own_slowing": 0.85, "weight_kept_percent": 74, "on_the_dopant_percent": 7.5, "mostly_in_its_shell": "s", "on_the_replaced_atom_when_undoped_percent": 3.7}, "scattering_potential_for_electrons_eV_ang3": 48.0}, "TASK, a meta-GGA made for band gaps": {"k_mesh": "6×6×6, shifted off Γ", "spin": "It was run without spin.", "outcome": "Each dopant gives 1 free electron to the host's conduction band, or 1.2×10²¹ cm⁻³.", "gap_change_eV": -0.117, "conduction_edge": {"shift_eV": -0.241, "weight_kept_percent": 93, "on_the_dopant_percent": 4.4}, "valence_edge": {"shift_eV": -0.124, "weight_kept_percent": 93, "on_the_dopant_percent": 0.6}, "free_electrons": {"with_the_dopant": {"fermi_level_above_the_conduction_edge_eV": 0.777, "fermi_level_above_the_valence_edge_eV": 2.475, "absorption_edge's_rise_eV": 0.749, "optical_mass_in_electron_masses": 0.324, "unscreened_plasma_energy_eV": 2.28}, "undoped_in_a_uniform_background": {"gap_change_eV": -0.042, "fermi_level_above_the_conduction_edge_eV": 0.865, "absorption_edge's_rise_eV": 0.912, "optical_mass_in_electron_masses": 0.307, "unscreened_plasma_energy_eV": 2.35}, "undoped_with_rigid_bands": {"fermi_level_above_the_conduction_edge_eV": 0.859, "absorption_edge's_rise_eV": 0.947, "optical_mass_in_electron_masses": 0.309, "unscreened_plasma_energy_eV": 2.34, "states_at_the_fermi_level_per_eV_cm3": 6e+21}}, "band_at_the_fermi_surface": {"slope_over_the_undoped_band's": 0.95, "at_each_pair_of_k_points": [0.83, 0.99, 0.99, 0.95], "with_only_the_seven_nearest_put_down_to_the_array": 0.92, "with_the_array's_own_slowing": 0.86, "weight_kept_percent": 75, "on_the_dopant_percent": 7.8, "mostly_in_its_shell": "s", "on_the_replaced_atom_when_undoped_percent": 3.3}, "scattering_potential_for_electrons_eV_ang3": 32.0}, "LAK, a meta-GGA made for gaps and bonding": {"k_mesh": "6×6×6, shifted off Γ", "spin": "It was run without spin.", "outcome": "Each dopant gives 1 free electron to the host's conduction band, or 1.2×10²¹ cm⁻³.", "gap_change_eV": -0.115, "conduction_edge": {"shift_eV": -0.226, "weight_kept_percent": 92, "on_the_dopant_percent": 4.2}, "valence_edge": {"shift_eV": -0.111, "weight_kept_percent": 93, "on_the_dopant_percent": 0.6}, "free_electrons": {"with_the_dopant": {"fermi_level_above_the_conduction_edge_eV": 0.81, "fermi_level_above_the_valence_edge_eV": 2.293, "absorption_edge's_rise_eV": 0.778, "optical_mass_in_electron_masses": 0.339, "unscreened_plasma_energy_eV": 2.23}, "undoped_in_a_uniform_background": {"gap_change_eV": -0.007, "fermi_level_above_the_conduction_edge_eV": 0.907, "absorption_edge's_rise_eV": 0.982, "optical_mass_in_electron_masses": 0.324, "unscreened_plasma_energy_eV": 2.29}, "undoped_with_rigid_bands": {"fermi_level_above_the_conduction_edge_eV": 0.91, "absorption_edge's_rise_eV": 0.993, "optical_mass_in_electron_masses": 0.324, "unscreened_plasma_energy_eV": 2.28, "states_at_the_fermi_level_per_eV_cm3": 8.1e+21}}, "band_at_the_fermi_surface": {"slope_over_the_undoped_band's": 0.96, "at_each_pair_of_k_points": [0.81, 0.98, 0.99, 0.96], "with_only_the_seven_nearest_put_down_to_the_array": 0.92, "with_the_array's_own_slowing": 0.82, "weight_kept_percent": 68, "on_the_dopant_percent": 9.3, "mostly_in_its_shell": "s", "on_the_replaced_atom_when_undoped_percent": 3.6}, "scattering_potential_for_electrons_eV_ang3": 53.0, "notes": ["The mass with the dopant is rough, and may change much with the cell, since the band keeps only 68% of its weight at the sampled k-points."]}, "agreement": "The methods agree on the number of free carriers. At the undoped lattice the gap narrows in HSE06, r²SCAN, TASK and LAK. Against the rigid bands', the optical mass changes by no more than 8% in HSE06, r²SCAN, TASK and LAK."}, "run_times": ["PBEsol relaxation of a doped cell in VASP, 6 runs (64 atoms): 303 to 461 s each on 8 vCPUs (AMD EPYC, Intel Xeon).", "r²SCAN relaxation of a doped cell in VASP, 3 runs (64 atoms): 1,016 to 2,789 s each on 32 vCPUs (AMD EPYC).", "r²SCAN relaxation of a doped cell in VASP (32 atoms): 454 s on 8 vCPUs (AMD EPYC).", "r²SCAN bands of the doped cell in VASP (32 atoms): 575 s on 16 vCPUs (AMD EPYC).", "r²SCAN stress of the doped cell in VASP (32 atoms): 674 s on 16 vCPUs (AMD EPYC).", "r²SCAN stress of the undoped cell in VASP (32 atoms): 750 s on 16 vCPUs (AMD EPYC).", "r²SCAN bands of the undoped cell in VASP (32 atoms): 580 s on 16 vCPUs (Intel Xeon).", "r²SCAN bands of the undoped cell with carriers in a uniform background in VASP (32 atoms): 570 s on 16 vCPUs (AMD EPYC).", "TASK bands of the doped cell in VASP (32 atoms): 865 s on 16 vCPUs (AMD EPYC).", "TASK bands of the undoped cell in VASP (32 atoms): 611 s on 16 vCPUs (AMD EPYC).", "TASK bands of the undoped cell with carriers in a uniform background in VASP (32 atoms): 572 s on 16 vCPUs (AMD EPYC).", "LAK bands of the doped cell in VASP (32 atoms): 758 s on 16 vCPUs (Intel Xeon).", "LAK bands of the undoped cell in VASP (32 atoms): 669 s on 16 vCPUs (AMD EPYC).", "LAK bands of the undoped cell with carriers in a uniform background in VASP (32 atoms): 654 s on 16 vCPUs (AMD EPYC).", "HSE06 bands of the doped cell in VASP (32 atoms): 863 s on 32 vCPUs (Intel Xeon).", "HSE06 bands of the undoped cell in VASP (32 atoms): 1,481 s on 32 vCPUs (AMD EPYC).", "HSE06 bands of the undoped cell with carriers in a uniform background in VASP (32 atoms): 1,488 s on 32 vCPUs (AMD EPYC)."]}